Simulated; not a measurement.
{"formula": "Ag2HgSnTe2S2", "space_group": "C2", "property": "point defect", "of": {"defect": "Hg vacancy"}, "method": {"name": "HSE06 supercell at one k-point, with the atoms held where r²SCAN+rVV10 left them after a search in PBEsol, and corrected for its size", "program": "VASP 6.6.1, with our DFT code for the band gap and the permittivities, our DFT code for the step to the valence-band top, and pydefect 0.10.1 for the correction", "known_error": "This sort of defect wasn't checked systematically, but donors' levels deeper than 0.1 eV were 0.3 eV from measured ones on average, and anion vacancies' 0.5 eV. Any check of this hybrid's levels against measurement, here or in the notes, used r²SCAN's step from the supercell's highest filled level to the valence-band top. None was repeated with the hybrid's own step, which is used here. That step is calculated in our DFT code, and is taken to be the same in VASP."}, "notes": ["Only the nearest neighbours are listed, so longer bonds may be left out.", "The remaining notes are on the crystal's structure and ground state.", "The ground state's two gaps alone don't show whether spin–orbit coupling has inverted the bands.", "r²SCAN+rVV10 puts Cu's and Ag's filled d levels too high, so such a compound's gap is typically 0.6 to 1.1 eV too narrow, and can close."], "caution": "Some of these results are doubtful; see the notes after them.", "structure": {"cell": {"a": 13.695, "b": 6.025, "c": 6.037, "beta": 115.1}, "sites": [["Ag", "4c", 0.247, 0, 0.3164], ["Hg", "2a", 0, 0.5451, 0], ["Sn", "2b", 0, 0.0584, 0.5], ["Te", "4c", 0.1405, 0.7852, 0.8666], ["S", "4c", 0.1143, 0.2687, 0.3588]], "relaxed_in": "r²SCAN+rVV10", "starting_structure": "a calculated one from the Open Quantum Materials Database"}, "values": {"host_band_gap_eV": 0.65, "stable_charges": [0, -2], "further_charges_may_be_stable": true, "transition_levels": [{"charges": "0/-2", "above_valence_band_eV": null, "below_conduction_band_eV": null}]}, "ground_state": {"method": "r²SCAN+rVV10", "program": "our DFT code", "energy_above_hull_meV_per_atom": 59, "magnetic_order": "none"}, "notes_on_the_results": {"notes": ["Charges from +2 to −2 were calculated, in a supercell of 48 atoms whose images lie 11.4 Å apart. There, at one mean-value k-point, away from Γ, VASP relaxed 24 defect structures with PBEsol, and then, with r²SCAN+rVV10, the best at each charge that the defect held. A relaxation stops, often at its first step in the second functional, once it is predicted to gain under 4 meV more in the first or 8 meV in the second, and that gain is counted. One that runs out of steps may have up to 50 meV left. The size correction (after Kumagai and Oba) uses a static permittivity of 13.5 to 17.2 by axis, from our DFT code's perturbation theory with r²SCAN. That functional gives this crystal a direct gap of only 0.26 eV, so the permittivity is a rough one, from a coarse k-mesh that avoids the points of high symmetry.", "VASP then ran HSE06 on three of the defect's structures and on the perfect cell, with the atoms held. Those are the states that were stable in r²SCAN or might become so, and the hybrid hasn't tested any other charge. The valence-band top is the perfect cell's highest level, moved by HSE06's own step from its k-point to the true top, and the gap of 0.7 eV is HSE06's by our DFT code. These values leave out spin–orbit coupling, which narrows the ground state's gap by 0.07 eV. The step from the perfect cell's highest filled level to the valence-band top is 0.23 eV, by two HSE06 runs in our DFT code on r²SCAN+rVV10's structures: the perfect supercell at its one k-point, and the crystal's own cell on a k-mesh. Having only one k-point shifts that level, usually downwards through the exact exchange, and counting the step from it cancels that error.", "A hybrid can put a charge's structures and spins in another order than r²SCAN+rVV10 does, and tends to favour bonds between anions. So any other one that r²SCAN+rVV10 had relaxed was to be repeated too, if by r²SCAN+rVV10's differences of energy it would come within 0.2 eV of being stable in HSE06, or within 0.8 eV where it has more such bonds than r²SCAN+rVV10's choice. None came so near.", "As the Fermi level rises through the gap, the defect's charge goes from 0 to −2. No positive state was found to be stable in the gap.", "At a charge of −2, its 2 nearest S (at first 2.65 Å away) move about 0.1 Å inwards, and its 2 nearest Te (at first 2.79 Å away) move about 0.4 Å inwards. At a charge of 0, one Te atom nearby moves 1.0 Å towards the site, and then has 1 Ag at 2.76 Å, 1 Te at 2.86 Å and 1 Sn at 2.90 Å, while one other Te atom moves 1.0 Å towards the site.", "At a charge of 0 or above, the vacancy's holes can bond the anions around it in many ways. So further starting structures brought those anions together, or moved one towards the empty site. The most promising new structures, if any, were also relaxed in r²SCAN+rVV10, and count where it finds them clearly lower. A still lower one isn't ruled out. That near the conduction-band bottom, and at so high a charge, (0/−2) may not lie in the gap at all, given the error of the correction for the cell's size.", "Separate calculations, on this crystal or similar ones, suggest that, at a charge of −2, the vacancy may have a lower structure than this search found, in which an atom of another element has left its own site for the empty one. So the values that this is estimated to change most aren't given, and others may be off by some tenths of an eV. The other values and notes are for the structures that were found, which may persist behind a barrier that wasn't calculated."]}, "run_times": {"this_property": ["Our DFT code, r²SCAN single point, 2 runs (8 atoms): 6 s (48 k-points) and 18 s (200 k-points) on 4 vCPUs (AMD EPYC).", "Our DFT code, r²SCAN single point with band energies (8 atoms, 96 k-points, bands at 194 k-points): 19 s on 16 vCPUs (AMD EPYC).", "Our DFT code, r²SCAN single point with band energies, 3 runs (8 atoms, 96 k-points): from 13 s (bands at 6 k-points) to 19 s (bands at 16 k-points) on 4 vCPUs (AMD EPYC), summing to 48 s.", "Our DFT code, HSE06 single point with band energies, 2 runs (8 atoms, 75 k-points): 2.7 min (bands at 5 k-points) and 2.9 min (bands at 2 k-points) on 16 vCPUs.", "Our DFT code, HSE06 single point (8 atoms, 75 k-points): 60 s on 16 vCPUs (AMD EPYC).", "Our DFT code, r²SCAN single point with band energies (8 atoms, 75 k-points, bands at 4 k-points): 10 s on 4 vCPUs (AMD EPYC 9R45).", "Our DFT code, r²SCAN DFPT permittivity and Born charges with their ground state (8 atoms, 48 k-points): 8.1 min on 4 vCPUs (Intel Xeon 6975P-C).", "Our DFT code, r²SCAN DFPT Γ-point phonons with their ground state (8 atoms, 48 k-points): 46 min on 4 vCPUs (AMD EPYC).", "pydefect, finite-size charge corrections, 19 runs: 2 to 3 s each on 4 vCPUs, summing to 45 s.", "Our DFT code, HSE06 single point of the perfect supercell for the step to the valence-band top (48 atoms, 1 k-point): 25 s on 16 vCPUs (Intel Xeon).", "Our DFT code, HSE06 single point with band edges for the step to the valence-band top (8 atoms, 100 k-points): 37 s on 16 vCPUs (Intel Xeon).", "Its runs, timed or not, include those on the perfect crystal, and the semilocal search for the defect's structures."]}}